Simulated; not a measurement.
{"material": "amorphous Sc₀.₉Lu₀.₁O₁.₅ on GaN", "family": "amorphous insulators on GaN and silicon carbide", "design": {"channel": "GaN", "host": "Sc", "guest": "Lu", "share": 0.1, "nitrogen": 0}, "what": "one periodic stack of amorphous Sc₀.₉Lu₀.₁O₁.₅ and GaN(0001), with two interfaces", "formula": "Ga120Lu4Sc40H18N120O75", "method": "Quenched from the melt with the learned potential PET-MAD, and partly relaxed in r²SCAN with the channel's inner planes held. The barriers use this stack's line-up, HSE06 edges for the channel, and dielectric-dependent PBE0 edges for the vibrating glass. The channel is two mirrored halves, whose backs are capped with hydrogen and face each other across a gap.", "check_against_measurements": {"summary": "Barriers for holes were compared with 18 photoemission values from three groups, mostly of simple oxides on GaN. A change of insulator within one group's values was 0.63 eV off, against 1.03 eV for predicting no change, but among the metal oxides alone it was hardly better than predicting no change. Barriers for electrons failed the same check (1.6 eV off, no better than no change), and oxynitrides, the interface's own dipole and the other properties are unchecked.", "properties": {"barrier for holes": {"bar": "missed, with an error in a change of 0.63 eV, where 0.5 was allowed and predicting no change gives 1.03", "least_change_taken_as_resolved": "0.65 eV"}}, "failed": {"barrier for electrons": "an error in a change of 1.63 eV, against a bar of 0.50 and 1.60 for predicting no change"}}, "known_limit": "Against 12 measured cases on GaN and SiC, ten of this method's conduction edges were within about 0.8 eV, as often high as low. MgO's was about 3 eV too low, and that of an oxide of Al and Ti 1.5 eV too high. So a change in the barrier for electrons between insulators was no better than predicting none.", "caveats": ["By our own rule, a cell is partly crystallised if its cations' strongest Bragg peak is over half a perfect crystal's. Glassy ones have 0.15 to 0.4 of it, and some lie between.", "The hybrid's gaps of these glasses can miss those of real films by about 2 eV either way. Silica's is 9.9 eV against a measured 8.9 (Afanas'ev and Stesmans, 2000), and MgO's barriers on GaN are 2.3 eV for holes and 0.1 for electrons, against a measured 1.2 and 2.8 (Supardan and colleagues, 2019)."], "quench_ps": 13.8, "partly_crystallised": false, "strongest_bragg_peak_of_the_cations": 0.252, "barriers_ev": {"electrons": 1.928, "holes": 0.807}, "r2scan_gap_at_one_k_point_ev": 2.361, "largest_force_left_ev_angstrom": 0.073, "structure_from_learned_potential": {"lattice_angstrom": [[9.567, 5.524, 0.0], [-9.567, 5.524, 0.0], [0.0, 0.0, 44.629]], "sites_fractional": [["Ga", 0.0018, 0.4998, 0.6289], ["Ga", 0.1702, 0.8334, 0.628], ["Ga", 0.0017, 0.0003, 0.6283], ["Ga", 0.169, 0.3317, 0.6296], ["Ga", 0.3341, 0.665, 0.6278], ["Ga", 0.336, 0.1656, 0.6298], ["Ga", 0.5004, 0.4972, 0.6287], ["Ga", 0.6683, 0.8323, 0.6277], ["Ga", 0.5008, 0.9983, 0.6283], ["Ga", 0.6698, 0.3351, 0.6286], ["Ga", 0.8337, 0.6641, 0.628], ["Ga", 0.8373, 0.1646, 0.6278], ["N", 0.1671, 0.6655, 0.6139], ["N", 0.3358, 0.0007, 0.6144], ["N", 0.1698, 0.1655, 0.6147], ["N", 0.3343, 0.4978, 0.6147], ["N", 0.502, 0.8328, 0.6139], ["N", 0.5011, 0.3308, 0.6144], ["N", 0.667, 0.665, 0.6141], ["N", 0.8349, 0.9978, 0.6137], ["N", 0.6694, 0.1666, 0.6148], ["N", 0.8359, 0.4993, 0.6141], ["N", 0.0014, 0.8328, 0.6145], ["N", 0.0027, 0.3334, 0.6146], ["Ga", 0.1665, 0.6664, 0.5704], ["Ga", 0.3337, 0.0005, 0.5706], ["Ga", 0.1674, 0.1667, 0.5708], ["Ga", 0.3334, 0.4994, 0.5707], ["Ga", 0.5003, 0.8334, 0.5703], ["Ga", 0.4999, 0.3327, 0.5707], ["Ga", 0.6666, 0.6663, 0.5704], ["Ga", 0.8336, 0.9996, 0.5701], ["Ga", 0.667, 0.1668, 0.5707], ["Ga", 0.8338, 0.4998, 0.5704], ["Ga", 0.0002, 0.8333, 0.5706], ["Ga", 0.0007, 0.3337, 0.5707], ["N", 0.0, 0.5, 0.5561], ["N", 0.1667, 0.8333, 0.5561], ["N", 0.0, 0.0, 0.5561], ["N", 0.1667, 0.3333, 0.5561], ["N", 0.3333, 0.6667, 0.5561], ["N", 0.3333, 0.1667, 0.5561], ["N", 0.5, 0.5, 0.5561], ["N", 0.6667, 0.8333, 0.5561], ["N", 0.5, 0.0, 0.5561], ["N", 0.6667, 0.3333, 0.5561], ["N", 0.8333, 0.6667, 0.5561], ["N", 0.8333, 0.1667, 0.5561], ["Ga", 0.0, 0.5, 0.5123], ["Ga", 0.1667, 0.8333, 0.5123], ["Ga", 0.0, 0.0, 0.5123], ["Ga", 0.1667, 0.3333, 0.5123], ["Ga", 0.3333, 0.6667, 0.5123], ["Ga", 0.3333, 0.1667, 0.5123], ["Ga", 0.5, 0.5, 0.5123], ["Ga", 0.6667, 0.8333, 0.5123], ["Ga", 0.5, 0.0, 0.5123], ["Ga", 0.6667, 0.3333, 0.5123], ["Ga", 0.8333, 0.6667, 0.5123], ["Ga", 0.8333, 0.1667, 0.5123], ["N", 0.1667, 0.6667, 0.498], ["N", 0.3333, 1.0, 0.498], ["N", 0.1667, 0.1667, 0.498], ["N", 0.3333, 0.5, 0.498], ["N", 0.5, 0.8333, 0.498], ["N", 0.5, 0.3333, 0.498], ["N", 0.6667, 0.6667, 0.498], ["N", 0.8333, 1.0, 0.498], ["N", 0.6667, 0.1667, 0.498], ["N", 0.8333, 0.5, 0.498], ["N", 0.0, 0.8333, 0.498], ["N", 1.0, 0.3333, 0.498], ["Ga", 0.1667, 0.6667, 0.4541], ["Ga", 0.3333, 1.0, 0.4541], ["Ga", 0.1667, 0.1667, 0.4541], ["Ga", 0.3333, 0.5, 0.4541], ["Ga", 0.5, 0.8333, 0.4541], ["Ga", 0.5, 0.3333, 0.4541], ["Ga", 0.6667, 0.6667, 0.4541], ["Ga", 0.8333, 1.0, 0.4541], ["Ga", 0.6667, 0.1667, 0.4541], ["Ga", 0.8333, 0.5, 0.4541], ["Ga", 0.0, 0.8333, 0.4541], ["Ga", 1.0, 0.3333, 0.4541], ["N", 0.0, 0.5, 0.4398], ["N", 0.1667, 0.8333, 0.4398], ["N", 0.0, 0.0, 0.4398], ["N", 0.1667, 0.3333, 0.4398], ["N", 0.3333, 0.6667, 0.4398], ["N", 0.3333, 0.1667, 0.4398], ["N", 0.5, 0.5, 0.4398], ["N", 0.6667, 0.8333, 0.4398], ["N", 0.5, 0.0, 0.4398], ["N", 0.6667, 0.3333, 0.4398], ["N", 0.8333, 0.6667, 0.4398], ["N", 0.8333, 0.1667, 0.4398], ["Ga", 0.0, 0.5, 0.3959], ["Ga", 0.1667, 0.8333, 0.3959], ["Ga", 0.0, 0.0, 0.3959], ["Ga", 0.1667, 0.3333, 0.3959], ["Ga", 0.3333, 0.6667, 0.3959], ["Ga", 0.3333, 0.1667, 0.3959], ["Ga", 0.5, 0.5, 0.3959], ["Ga", 0.6667, 0.8333, 0.3959], ["Ga", 0.5, 0.0, 0.3959], ["Ga", 0.6667, 0.3333, 0.3959], ["Ga", 0.8333, 0.6667, 0.3959], ["Ga", 0.8333, 0.1667, 0.3959], ["N", 0.1667, 0.6667, 0.3816], ["N", 0.3333, 1.0, 0.3816], ["N", 0.1667, 0.1667, 0.3816], ["N", 0.3333, 0.5, 0.3816], ["N", 0.5, 0.8333, 0.3816], ["N", 0.5, 0.3333, 0.3816], ["N", 0.6667, 0.6667, 0.3816], ["N", 0.8333, 1.0, 0.3816], ["N", 0.6667, 0.1667, 0.3816], ["N", 0.8333, 0.5, 0.3816], ["N", 0.0, 0.8333, 0.3816], ["N", 1.0, 0.3333, 0.3816], ["H", 0.3333, 1.0, 0.3587], ["H", 0.1667, 0.1667, 0.3587], ["H", 0.3333, 0.5, 0.3587], ["H", 0.5, 0.8333, 0.3587], ["H", 0.6667, 0.6667, 0.3587], ["H", 0.6667, 0.1667, 0.3587], ["H", 0.8333, 0.5, 0.3587], ["H", 0.0, 0.8333, 0.3587], ["H", 1.0, 0.3333, 0.3587], ["Ga", 0.997, 0.5008, 0.0009], ["Ga", 0.1638, 0.8335, 0.0024], ["Ga", 0.0042, 0.0015, 0.998], ["Ga", 0.1624, 0.3331, 0.9987], ["Ga", 0.3341, 0.6669, 0.0016], ["Ga", 0.334, 0.1726, 0.9975], ["Ga", 0.5007, 0.5015, 0.9994], ["Ga", 0.67, 0.8343, 0.9988], ["Ga", 0.499, 0.0003, 0.0076], ["Ga", 0.6596, 0.3318, 0.9979], ["Ga", 0.8316, 0.6686, 0.9984], ["Ga", 0.8348, 0.167, 0.9987], ["N", 0.166, 0.6665, 0.0151], ["N", 0.3332, 0.0043, 0.0144], ["N", 0.1677, 0.1689, 0.0134], ["N", 0.3322, 0.4987, 0.0141], ["N", 0.5028, 0.8348, 0.0145], ["N", 0.4981, 0.3341, 0.0139], ["N", 0.6656, 0.6674, 0.0143], ["N", 0.8359, 0.0014, 0.0136], ["N", 0.667, 0.1687, 0.0133], ["N", 0.8278, 0.4984, 0.0134], ["N", 0.9968, 0.8331, 0.0145], ["N", 0.9974, 0.3342, 0.0145], ["Ga", 0.1663, 0.666, 0.0587], ["Ga", 0.3319, 0.0013, 0.059], ["Ga", 0.1667, 0.167, 0.0573], ["Ga", 0.3331, 0.4987, 0.0579], ["Ga", 0.501, 0.8319, 0.0591], ["Ga", 0.4997, 0.3335, 0.0577], ["Ga", 0.6667, 0.6665, 0.0578], ["Ga", 0.8343, 0.0002, 0.0574], ["Ga", 0.6694, 0.1695, 0.0585], ["Ga", 0.8324, 0.5002, 0.0575], ["Ga", 0.9982, 0.8333, 0.0581], ["Ga", 0.0003, 0.3335, 0.058], ["N", 0.0, 0.5, 0.0725], ["N", 0.1667, 0.8333, 0.0725], ["N", 0.0, 0.0, 0.0725], ["N", 0.1667, 0.3333, 0.0725], ["N", 0.3333, 0.6667, 0.0725], ["N", 0.3333, 0.1667, 0.0725], ["N", 0.5, 0.5, 0.0725], ["N", 0.6667, 0.8333, 0.0725], ["N", 0.5, 0.0, 0.0725], ["N", 0.6667, 0.3333, 0.0725], ["N", 0.8333, 0.6667, 0.0725], ["N", 0.8333, 0.1667, 0.0725], ["Ga", 0.0, 0.5, 0.1164], ["Ga", 0.1667, 0.8333, 0.1164], ["Ga", 0.0, 0.0, 0.1164], ["Ga", 0.1667, 0.3333, 0.1164], ["Ga", 0.3333, 0.6667, 0.1164], ["Ga", 0.3333, 0.1667, 0.1164], ["Ga", 0.5, 0.5, 0.1164], ["Ga", 0.6667, 0.8333, 0.1164], ["Ga", 0.5, 0.0, 0.1164], ["Ga", 0.6667, 0.3333, 0.1164], ["Ga", 0.8333, 0.6667, 0.1164], ["Ga", 0.8333, 0.1667, 0.1164], ["N", 0.1667, 0.6667, 0.1307], ["N", 0.3333, 1.0, 0.1307], ["N", 0.1667, 0.1667, 0.1307], ["N", 0.3333, 0.5, 0.1307], ["N", 0.5, 0.8333, 0.1307], ["N", 0.5, 0.3333, 0.1307], ["N", 0.6667, 0.6667, 0.1307], ["N", 0.8333, 1.0, 0.1307], ["N", 0.6667, 0.1667, 0.1307], ["N", 0.8333, 0.5, 0.1307], ["N", 0.0, 0.8333, 0.1307], ["N", 1.0, 0.3333, 0.1307], ["Ga", 0.1667, 0.6667, 0.1746], ["Ga", 0.3333, 1.0, 0.1746], ["Ga", 0.1667, 0.1667, 0.1746], ["Ga", 0.3333, 0.5, 0.1746], ["Ga", 0.5, 0.8333, 0.1746], ["Ga", 0.5, 0.3333, 0.1746], ["Ga", 0.6667, 0.6667, 0.1746], ["Ga", 0.8333, 1.0, 0.1746], ["Ga", 0.6667, 0.1667, 0.1746], ["Ga", 0.8333, 0.5, 0.1746], ["Ga", 0.0, 0.8333, 0.1746], ["Ga", 1.0, 0.3333, 0.1746], ["N", 0.0, 0.5, 0.1889], ["N", 0.1667, 0.8333, 0.1889], ["N", 0.0, 0.0, 0.1889], ["N", 0.1667, 0.3333, 0.1889], ["N", 0.3333, 0.6667, 0.1889], ["N", 0.3333, 0.1667, 0.1889], ["N", 0.5, 0.5, 0.1889], ["N", 0.6667, 0.8333, 0.1889], ["N", 0.5, 0.0, 0.1889], ["N", 0.6667, 0.3333, 0.1889], ["N", 0.8333, 0.6667, 0.1889], ["N", 0.8333, 0.1667, 0.1889], ["Ga", 0.0, 0.5, 0.2328], ["Ga", 0.1667, 0.8333, 0.2328], ["Ga", 0.0, 0.0, 0.2328], ["Ga", 0.1667, 0.3333, 0.2328], ["Ga", 0.3333, 0.6667, 0.2328], ["Ga", 0.3333, 0.1667, 0.2328], ["Ga", 0.5, 0.5, 0.2328], ["Ga", 0.6667, 0.8333, 0.2328], ["Ga", 0.5, 0.0, 0.2328], ["Ga", 0.6667, 0.3333, 0.2328], ["Ga", 0.8333, 0.6667, 0.2328], ["Ga", 0.8333, 0.1667, 0.2328], ["N", 0.1667, 0.6667, 0.2471], ["N", 0.3333, 1.0, 0.2471], ["N", 0.1667, 0.1667, 0.2471], ["N", 0.3333, 0.5, 0.2471], ["N", 0.5, 0.8333, 0.2471], ["N", 0.5, 0.3333, 0.2471], ["N", 0.6667, 0.6667, 0.2471], ["N", 0.8333, 1.0, 0.2471], ["N", 0.6667, 0.1667, 0.2471], ["N", 0.8333, 0.5, 0.2471], ["N", 0.0, 0.8333, 0.2471], ["N", 1.0, 0.3333, 0.2471], ["H", 0.3333, 1.0, 0.27], ["H", 0.1667, 0.1667, 0.27], ["H", 0.3333, 0.5, 0.27], ["H", 0.5, 0.8333, 0.27], ["H", 0.6667, 0.6667, 0.27], ["H", 0.6667, 0.1667, 0.27], ["H", 0.8333, 0.5, 0.27], ["H", 0.0, 0.8333, 0.27], ["H", 1.0, 0.3333, 0.27], ["O", 0.8334, 0.6614, 0.6696], ["O", 0.3374, 0.1672, 0.8153], ["O", 0.9459, 0.184, 0.9014], ["O", 0.321, 0.3403, 0.9045], ["O", 0.6774, 0.5121, 0.7191], ["O", 0.1934, 0.7767, 0.7837], ["O", 0.1804, 0.2778, 0.8497], ["O", 0.9925, 0.5132, 0.9588], ["O", 0.9618, 0.658, 0.8655], ["Sc", 0.9294, 0.8247, 0.8726], ["Sc", 0.4092, 0.9558, 0.8762], ["O", 0.9977, 0.9984, 0.6703], ["Sc", 0.8002, 0.3819, 0.7927], ["O", 0.6251, 0.3, 0.872], ["O", 0.7442, 0.9357, 0.8374], ["Lu", 0.856, 0.0013, 0.9337], ["O", 0.8282, 0.8148, 0.7189], ["Sc", 0.6205, 0.8011, 0.8695], ["Sc", 0.3462, 0.505, 0.7471], ["O", 0.8425, 0.319, 0.7139], ["O", 0.3345, 0.6781, 0.6686], ["O", 0.3427, 0.3111, 0.725], ["Lu", 0.3309, 0.5045, 0.9344], ["Sc", 0.0512, 0.3586, 0.8244], ["Sc", 0.5089, 0.3391, 0.6972], ["O", 0.5013, 0.5081, 0.9578], ["O", 0.5356, 0.1762, 0.7167], ["O", 0.3225, 0.6317, 0.7746], ["O", 0.34, 0.8321, 0.7164], ["Sc", 0.6605, 0.666, 0.9322], ["O", 0.5715, 0.2515, 0.783], ["Sc", 0.7163, 0.5062, 0.8636], ["O", 0.9611, 0.789, 0.7826], ["Sc", 0.001, 0.8281, 0.6913], ["Sc", 0.631, 0.8354, 0.7566], ["O", 0.4227, 0.4357, 0.7801], ["O", 0.541, 0.921, 0.7837], ["O", 0.2593, 0.7975, 0.8434], ["Sc", 0.1507, 0.9244, 0.7601], ["O", 0.5857, 0.9584, 0.8876], ["O", 0.8713, 0.5085, 0.7577], ["O", 0.7474, 0.704, 0.8451], ["Sc", 0.6821, 0.1695, 0.691], ["O", 0.3412, 0.1685, 0.6723], ["O", 0.0882, 0.3751, 0.7781], ["Sc", 0.5289, 0.2468, 0.8308], ["O", 0.7784, 0.826, 0.9006], ["O", 0.3422, 0.1735, 0.9562], ["O", 0.8533, 0.3751, 0.9073], ["Sc", 0.0598, 0.7344, 0.8179], ["O", 0.5156, 0.4913, 0.6697], ["Lu", 0.7408, 0.1958, 0.8778], ["O", 0.4975, 0.4347, 0.8488], ["O", 0.8108, 0.9673, 0.7743], ["Sc", 0.971, 0.1682, 0.7672], ["O", 0.6846, 0.8335, 0.9579], ["Sc", 0.4801, 0.2912, 0.9223], ["Sc", 0.1061, 0.5653, 0.7664], ["Sc", 0.9851, 0.3421, 0.9328], ["O", 0.8409, 0.1526, 0.6695], ["O", 0.1453, 0.104, 0.7737], ["O", 0.2337, 0.8047, 0.9039], ["O", 0.025, 0.9138, 0.8334], ["Sc", 0.8169, 0.6569, 0.7536], ["O", 0.8442, 0.1684, 0.9578], ["Sc", 0.8448, 0.4926, 0.7026], ["O", 0.8384, 0.2693, 0.835], ["O", 0.1585, 0.5254, 0.9114], ["O", 0.6617, 0.984, 0.7201], ["O", 0.776, 0.1938, 0.7748], ["Sc", 0.4928, 0.8232, 0.6938], ["O", 0.0231, 0.0048, 0.9568], ["Sc", 0.1292, 0.2, 0.8901], ["O", 0.1502, 0.3487, 0.9579], ["Sc", 0.1411, 0.1184, 0.8205], ["O", 0.8159, 0.656, 0.9571], ["O", 0.1938, 0.5172, 0.8503], ["O", 0.0024, 0.1639, 0.7199], ["Sc", 0.8373, 0.8593, 0.809], ["O", 0.1545, 0.9866, 0.7164], ["Sc", 0.1778, 0.6708, 0.6949], ["O", 0.0083, 0.502, 0.671], ["Lu", 0.2025, 0.9904, 0.9307], ["O", 0.6717, 0.5088, 0.9088], ["Sc", 0.1837, 0.6825, 0.9412], ["O", 0.475, 0.672, 0.8339], ["O", 0.1732, 0.8372, 0.6696], ["Sc", 0.5638, 0.5574, 0.8124], ["O", 0.9757, 0.1471, 0.8119], ["Sc", 0.1397, 0.6347, 0.8742], ["O", 0.6776, 0.3382, 0.6704], ["O", 0.4838, 0.6307, 0.8979], ["Sc", 0.66, 0.658, 0.6935], ["Sc", 0.3704, 0.7668, 0.8077], ["O", 0.1711, 0.8354, 0.9618], ["O", 0.5047, 0.999, 0.6701], ["Sc", 0.7246, 0.0721, 0.8128], ["Sc", 0.803, 0.4816, 0.9368], ["O", 0.1601, 0.5093, 0.723], ["O", 0.6839, 0.6985, 0.7796], ["O", 0.3384, 0.6759, 0.9605], ["O", 0.5513, 0.0728, 0.8383], ["Sc", 0.8379, 0.9949, 0.6974], ["O", 0.1584, 0.3131, 0.6706], ["O", 0.3921, 0.0994, 0.9021], ["O", 0.5146, 0.6776, 0.7234], ["O", 0.7026, 0.4592, 0.8182], ["O", 0.0075, 0.5306, 0.8089], ["Sc", 0.373, 0.232, 0.7711], ["Sc", 0.3607, 0.4878, 0.8641], ["Sc", 0.1773, 0.1739, 0.698], ["O", 0.6405, 0.3259, 0.9563], ["O", 0.0123, 0.6857, 0.718], ["O", 0.6689, 0.8304, 0.67], ["Sc", 0.5633, 0.0984, 0.7585], ["Sc", 0.3441, 0.0054, 0.7023], ["O", 0.354, 0.0427, 0.7548], ["Sc", 0.0197, 0.3408, 0.6967], ["O", 0.0744, 0.0005, 0.8949]]}, "structure_after_r2scan": {"lattice_angstrom": [[9.567, 5.524, 0.0], [-9.567, 5.524, 0.0], [0.0, 0.0, 44.629]], "sites_fractional": [["Ga", 0.0009, 0.4995, 0.629], ["Ga", 0.1693, 0.8331, 0.6282], ["Ga", 0.0006, 0.0001, 0.6287], ["Ga", 0.168, 0.3311, 0.6299], ["Ga", 0.3331, 0.6647, 0.628], ["Ga", 0.3347, 0.1655, 0.6301], ["Ga", 0.4996, 0.4968, 0.6289], ["Ga", 0.6674, 0.8322, 0.628], ["Ga", 0.4999, 0.9984, 0.6285], ["Ga", 0.6686, 0.3345, 0.629], ["Ga", 0.8326, 0.6635, 0.6283], ["Ga", 0.8361, 0.1643, 0.6282], ["N", 0.1663, 0.6654, 0.614], ["N", 0.3349, 0.0006, 0.6145], ["N", 0.1687, 0.1652, 0.6148], ["N", 0.3334, 0.4975, 0.6148], ["N", 0.5011, 0.8327, 0.6141], ["N", 0.5004, 0.3306, 0.6146], ["N", 0.6663, 0.6648, 0.6143], ["N", 0.8342, 0.9979, 0.6139], ["N", 0.6685, 0.1664, 0.6149], ["N", 0.8348, 0.4988, 0.6142], ["N", 0.0005, 0.8325, 0.6147], ["N", 0.0018, 0.3329, 0.6148], ["Ga", 0.1664, 0.6664, 0.5705], ["Ga", 0.3336, 0.0006, 0.5707], ["Ga", 0.1673, 0.1667, 0.571], ["Ga", 0.3332, 0.4994, 0.5709], ["Ga", 0.5002, 0.8334, 0.5705], ["Ga", 0.4999, 0.3327, 0.5709], ["Ga", 0.6665, 0.6663, 0.5706], ["Ga", 0.8336, 0.9997, 0.5704], ["Ga", 0.6669, 0.1668, 0.5709], ["Ga", 0.8336, 0.4998, 0.5706], ["Ga", 0.0, 0.8333, 0.5708], ["Ga", 0.0007, 0.3336, 0.5709], ["N", 0.0, 0.5, 0.5561], ["N", 0.1667, 0.8333, 0.5561], ["N", 0.0, 0.0, 0.5561], ["N", 0.1667, 0.3333, 0.5561], ["N", 0.3333, 0.6667, 0.5561], ["N", 0.3333, 0.1667, 0.5561], ["N", 0.5, 0.5, 0.5561], ["N", 0.6667, 0.8333, 0.5561], ["N", 0.5, 0.0, 0.5561], ["N", 0.6667, 0.3333, 0.5561], ["N", 0.8333, 0.6667, 0.5561], ["N", 0.8333, 0.1667, 0.5561], ["Ga", 0.0, 0.5, 0.5123], ["Ga", 0.1667, 0.8333, 0.5123], ["Ga", 0.0, 0.0, 0.5123], ["Ga", 0.1667, 0.3333, 0.5123], ["Ga", 0.3333, 0.6667, 0.5123], ["Ga", 0.3333, 0.1667, 0.5123], ["Ga", 0.5, 0.5, 0.5123], ["Ga", 0.6667, 0.8333, 0.5123], ["Ga", 0.5, 0.0, 0.5123], ["Ga", 0.6667, 0.3333, 0.5123], ["Ga", 0.8333, 0.6667, 0.5123], ["Ga", 0.8333, 0.1667, 0.5123], ["N", 0.1667, 0.6667, 0.498], ["N", 0.3333, 1.0, 0.498], ["N", 0.1667, 0.1667, 0.498], ["N", 0.3333, 0.5, 0.498], ["N", 0.5, 0.8333, 0.498], ["N", 0.5, 0.3333, 0.498], ["N", 0.6667, 0.6667, 0.498], ["N", 0.8333, 1.0, 0.498], ["N", 0.6667, 0.1667, 0.498], ["N", 0.8333, 0.5, 0.498], ["N", 0.0, 0.8333, 0.498], ["N", 1.0, 0.3333, 0.498], ["Ga", 0.1667, 0.6667, 0.4541], ["Ga", 0.3333, 1.0, 0.4541], ["Ga", 0.1667, 0.1667, 0.4541], ["Ga", 0.3333, 0.5, 0.4541], ["Ga", 0.5, 0.8333, 0.4541], ["Ga", 0.5, 0.3333, 0.4541], ["Ga", 0.6667, 0.6667, 0.4541], ["Ga", 0.8333, 1.0, 0.4541], ["Ga", 0.6667, 0.1667, 0.4541], ["Ga", 0.8333, 0.5, 0.4541], ["Ga", 0.0, 0.8333, 0.4541], ["Ga", 1.0, 0.3333, 0.4541], ["N", 0.0, 0.5, 0.4398], ["N", 0.1667, 0.8333, 0.4398], ["N", 0.0, 0.0, 0.4398], ["N", 0.1667, 0.3333, 0.4398], ["N", 0.3333, 0.6667, 0.4398], ["N", 0.3333, 0.1667, 0.4398], ["N", 0.5, 0.5, 0.4398], ["N", 0.6667, 0.8333, 0.4398], ["N", 0.5, 0.0, 0.4398], ["N", 0.6667, 0.3333, 0.4398], ["N", 0.8333, 0.6667, 0.4398], ["N", 0.8333, 0.1667, 0.4398], ["Ga", 0.0, 0.5, 0.3959], ["Ga", 0.1667, 0.8333, 0.3959], ["Ga", 0.0, 0.0, 0.3959], ["Ga", 0.1667, 0.3333, 0.3959], ["Ga", 0.3333, 0.6667, 0.3959], ["Ga", 0.3333, 0.1667, 0.3959], ["Ga", 0.5, 0.5, 0.3959], ["Ga", 0.6667, 0.8333, 0.3959], ["Ga", 0.5, 0.0, 0.3959], ["Ga", 0.6667, 0.3333, 0.3959], ["Ga", 0.8333, 0.6667, 0.3959], ["Ga", 0.8333, 0.1667, 0.3959], ["N", 0.1667, 0.6667, 0.3816], ["N", 0.3333, 1.0, 0.3816], ["N", 0.1667, 0.1667, 0.3816], ["N", 0.3333, 0.5, 0.3816], ["N", 0.5, 0.8333, 0.3816], ["N", 0.5, 0.3333, 0.3816], ["N", 0.6667, 0.6667, 0.3816], ["N", 0.8333, 1.0, 0.3816], ["N", 0.6667, 0.1667, 0.3816], ["N", 0.8333, 0.5, 0.3816], ["N", 0.0, 0.8333, 0.3816], ["N", 1.0, 0.3333, 0.3816], ["H", 0.3333, 1.0, 0.3587], ["H", 0.1667, 0.1667, 0.3587], ["H", 0.3333, 0.5, 0.3587], ["H", 0.5, 0.8333, 0.3587], ["H", 0.6667, 0.6667, 0.3587], ["H", 0.6667, 0.1667, 0.3587], ["H", 0.8333, 0.5, 0.3587], ["H", 0.0, 0.8333, 0.3587], ["H", 1.0, 0.3333, 0.3587], ["Ga", 0.9961, 0.5012, 0.001], ["Ga", 0.164, 0.8343, 0.0026], ["Ga", 0.004, 0.0018, 0.9985], ["Ga", 0.1621, 0.3337, 0.9986], ["Ga", 0.3335, 0.6673, 0.0014], ["Ga", 0.3344, 0.1733, 0.9968], ["Ga", 0.5002, 0.5029, 0.9995], ["Ga", 0.6707, 0.8358, 0.9989], ["Ga", 0.4988, 0.0009, 0.007], ["Ga", 0.659, 0.3323, 0.9976], ["Ga", 0.8311, 0.6691, 0.9985], ["Ga", 0.8346, 0.1674, 0.9987], ["N", 0.1655, 0.6668, 0.0152], ["N", 0.3335, 0.0053, 0.0144], ["N", 0.1685, 0.1699, 0.0133], ["N", 0.3316, 0.4994, 0.0143], ["N", 0.5026, 0.8353, 0.0144], ["N", 0.4978, 0.3349, 0.0137], ["N", 0.6658, 0.6685, 0.0144], ["N", 0.8363, 0.0025, 0.0139], ["N", 0.6669, 0.1693, 0.0133], ["N", 0.8271, 0.4988, 0.0135], ["N", 0.9967, 0.8333, 0.0147], ["N", 0.9972, 0.3349, 0.0145], ["Ga", 0.1661, 0.666, 0.0585], ["Ga", 0.332, 0.0016, 0.0587], ["Ga", 0.167, 0.1673, 0.0571], ["Ga", 0.3329, 0.4987, 0.0578], ["Ga", 0.501, 0.8321, 0.0588], ["Ga", 0.4995, 0.3335, 0.0574], ["Ga", 0.6667, 0.6666, 0.0577], ["Ga", 0.8343, 0.0004, 0.0574], ["Ga", 0.6692, 0.1695, 0.0582], ["Ga", 0.8321, 0.5002, 0.0574], ["Ga", 0.998, 0.8332, 0.058], ["Ga", 0.0002, 0.3336, 0.0578], ["N", 0.0, 0.5, 0.0725], ["N", 0.1667, 0.8333, 0.0725], ["N", 0.0, 0.0, 0.0725], ["N", 0.1667, 0.3333, 0.0725], ["N", 0.3333, 0.6667, 0.0725], ["N", 0.3333, 0.1667, 0.0725], ["N", 0.5, 0.5, 0.0725], ["N", 0.6667, 0.8333, 0.0725], ["N", 0.5, 0.0, 0.0725], ["N", 0.6667, 0.3333, 0.0725], ["N", 0.8333, 0.6667, 0.0725], ["N", 0.8333, 0.1667, 0.0725], ["Ga", 0.0, 0.5, 0.1164], ["Ga", 0.1667, 0.8333, 0.1164], ["Ga", 0.0, 0.0, 0.1164], ["Ga", 0.1667, 0.3333, 0.1164], ["Ga", 0.3333, 0.6667, 0.1164], ["Ga", 0.3333, 0.1667, 0.1164], ["Ga", 0.5, 0.5, 0.1164], ["Ga", 0.6667, 0.8333, 0.1164], ["Ga", 0.5, 0.0, 0.1164], ["Ga", 0.6667, 0.3333, 0.1164], ["Ga", 0.8333, 0.6667, 0.1164], ["Ga", 0.8333, 0.1667, 0.1164], ["N", 0.1667, 0.6667, 0.1307], ["N", 0.3333, 1.0, 0.1307], ["N", 0.1667, 0.1667, 0.1307], ["N", 0.3333, 0.5, 0.1307], ["N", 0.5, 0.8333, 0.1307], ["N", 0.5, 0.3333, 0.1307], ["N", 0.6667, 0.6667, 0.1307], ["N", 0.8333, 1.0, 0.1307], ["N", 0.6667, 0.1667, 0.1307], ["N", 0.8333, 0.5, 0.1307], ["N", 0.0, 0.8333, 0.1307], ["N", 1.0, 0.3333, 0.1307], ["Ga", 0.1667, 0.6667, 0.1746], ["Ga", 0.3333, 1.0, 0.1746], ["Ga", 0.1667, 0.1667, 0.1746], ["Ga", 0.3333, 0.5, 0.1746], ["Ga", 0.5, 0.8333, 0.1746], ["Ga", 0.5, 0.3333, 0.1746], ["Ga", 0.6667, 0.6667, 0.1746], ["Ga", 0.8333, 1.0, 0.1746], ["Ga", 0.6667, 0.1667, 0.1746], ["Ga", 0.8333, 0.5, 0.1746], ["Ga", 0.0, 0.8333, 0.1746], ["Ga", 1.0, 0.3333, 0.1746], ["N", 0.0, 0.5, 0.1889], ["N", 0.1667, 0.8333, 0.1889], ["N", 0.0, 0.0, 0.1889], ["N", 0.1667, 0.3333, 0.1889], ["N", 0.3333, 0.6667, 0.1889], ["N", 0.3333, 0.1667, 0.1889], ["N", 0.5, 0.5, 0.1889], ["N", 0.6667, 0.8333, 0.1889], ["N", 0.5, 0.0, 0.1889], ["N", 0.6667, 0.3333, 0.1889], ["N", 0.8333, 0.6667, 0.1889], ["N", 0.8333, 0.1667, 0.1889], ["Ga", 0.0, 0.5, 0.2328], ["Ga", 0.1667, 0.8333, 0.2328], ["Ga", 0.0, 0.0, 0.2328], ["Ga", 0.1667, 0.3333, 0.2328], ["Ga", 0.3333, 0.6667, 0.2328], ["Ga", 0.3333, 0.1667, 0.2328], ["Ga", 0.5, 0.5, 0.2328], ["Ga", 0.6667, 0.8333, 0.2328], ["Ga", 0.5, 0.0, 0.2328], ["Ga", 0.6667, 0.3333, 0.2328], ["Ga", 0.8333, 0.6667, 0.2328], ["Ga", 0.8333, 0.1667, 0.2328], ["N", 0.1667, 0.6667, 0.2471], ["N", 0.3333, 1.0, 0.2471], ["N", 0.1667, 0.1667, 0.2471], ["N", 0.3333, 0.5, 0.2471], ["N", 0.5, 0.8333, 0.2471], ["N", 0.5, 0.3333, 0.2471], ["N", 0.6667, 0.6667, 0.2471], ["N", 0.8333, 1.0, 0.2471], ["N", 0.6667, 0.1667, 0.2471], ["N", 0.8333, 0.5, 0.2471], ["N", 0.0, 0.8333, 0.2471], ["N", 1.0, 0.3333, 0.2471], ["H", 0.3333, 1.0, 0.27], ["H", 0.1667, 0.1667, 0.27], ["H", 0.3333, 0.5, 0.27], ["H", 0.5, 0.8333, 0.27], ["H", 0.6667, 0.6667, 0.27], ["H", 0.6667, 0.1667, 0.27], ["H", 0.8333, 0.5, 0.27], ["H", 0.0, 0.8333, 0.27], ["H", 1.0, 0.3333, 0.27], ["O", 0.8306, 0.6594, 0.6698], ["O", 0.3319, 0.174, 0.8164], ["O", 0.9431, 0.1866, 0.9014], ["O", 0.3177, 0.3387, 0.9041], ["O", 0.6734, 0.5114, 0.7191], ["O", 0.1872, 0.776, 0.7842], ["O", 0.1717, 0.2798, 0.8492], ["O", 0.9892, 0.5131, 0.9591], ["O", 0.9531, 0.6604, 0.8659], ["Sc", 0.9229, 0.8277, 0.8724], ["Sc", 0.3996, 0.9526, 0.8757], ["O", 0.9947, 0.9971, 0.6706], ["Sc", 0.7929, 0.3822, 0.7935], ["O", 0.6138, 0.3013, 0.8747], ["O", 0.7371, 0.9367, 0.8375], ["Lu", 0.8599, 0.0031, 0.9331], ["O", 0.8266, 0.8132, 0.7187], ["Sc", 0.6138, 0.8013, 0.8698], ["Sc", 0.3413, 0.5067, 0.7465], ["O", 0.8402, 0.3195, 0.7144], ["O", 0.3319, 0.6771, 0.6687], ["O", 0.3395, 0.3109, 0.725], ["Lu", 0.3282, 0.5042, 0.9338], ["Sc", 0.0421, 0.3576, 0.8248], ["Sc", 0.5051, 0.3382, 0.6975], ["O", 0.4987, 0.5151, 0.9583], ["O", 0.5303, 0.1744, 0.717], ["O", 0.315, 0.6297, 0.7746], ["O", 0.3378, 0.8319, 0.7164], ["Sc", 0.6582, 0.6686, 0.9326], ["O", 0.5646, 0.2518, 0.784], ["Sc", 0.7125, 0.5118, 0.864], ["O", 0.9553, 0.7897, 0.7829], ["Sc", 0.9981, 0.8266, 0.6914], ["Sc", 0.6219, 0.8352, 0.757], ["O", 0.4163, 0.4372, 0.78], ["O", 0.5329, 0.9201, 0.7846], ["O", 0.2515, 0.7963, 0.8437], ["Sc", 0.1461, 0.9259, 0.7603], ["O", 0.5773, 0.9571, 0.8876], ["O", 0.8664, 0.5106, 0.7585], ["O", 0.7408, 0.7057, 0.8451], ["Sc", 0.679, 0.1678, 0.6918], ["O", 0.3379, 0.1677, 0.6724], ["O", 0.0714, 0.3764, 0.7786], ["Sc", 0.5211, 0.2511, 0.8321], ["O", 0.7714, 0.8265, 0.9005], ["O", 0.3432, 0.1721, 0.9556], ["O", 0.8539, 0.381, 0.9068], ["Sc", 0.0527, 0.7354, 0.8181], ["O", 0.5132, 0.4908, 0.6698], ["Lu", 0.7326, 0.197, 0.8787], ["O", 0.4924, 0.4371, 0.8491], ["O", 0.803, 0.9661, 0.7736], ["Sc", 0.9486, 0.172, 0.7668], ["O", 0.6881, 0.8386, 0.9583], ["Sc", 0.4778, 0.2893, 0.9192], ["Sc", 0.096, 0.5659, 0.7665], ["Sc", 0.9829, 0.3434, 0.9328], ["O", 0.8378, 0.1526, 0.6698], ["O", 0.1441, 0.1027, 0.7739], ["O", 0.2231, 0.8033, 0.9039], ["O", 0.0184, 0.9178, 0.8336], ["Sc", 0.8117, 0.6588, 0.7536], ["O", 0.8443, 0.1684, 0.9579], ["Sc", 0.841, 0.4922, 0.7024], ["O", 0.8293, 0.2696, 0.8359], ["O", 0.156, 0.5256, 0.9115], ["O", 0.6585, 0.9838, 0.7201], ["O", 0.7668, 0.1924, 0.7756], ["Sc", 0.4903, 0.823, 0.6937], ["O", 0.0224, 0.0035, 0.9576], ["Sc", 0.1251, 0.2012, 0.8895], ["O", 0.1486, 0.3493, 0.958], ["Sc", 0.1334, 0.1208, 0.8195], ["O", 0.814, 0.657, 0.9574], ["O", 0.1861, 0.5184, 0.8502], ["O", 0.9975, 0.1639, 0.7202], ["Sc", 0.8315, 0.8621, 0.8086], ["O", 0.1513, 0.9853, 0.7163], ["Sc", 0.1755, 0.6695, 0.695], ["O", 0.0054, 0.5011, 0.6709], ["Lu", 0.1973, 0.9892, 0.9308], ["O", 0.6683, 0.5121, 0.9091], ["Sc", 0.18, 0.6821, 0.9411], ["O", 0.4674, 0.6709, 0.8339], ["O", 0.1712, 0.8365, 0.6697], ["Sc", 0.5568, 0.5591, 0.8125], ["O", 0.9658, 0.147, 0.811], ["Sc", 0.1289, 0.6324, 0.8743], ["O", 0.675, 0.3366, 0.6708], ["O", 0.4777, 0.6303, 0.8977], ["Sc", 0.6562, 0.657, 0.6936], ["Sc", 0.3601, 0.7636, 0.8077], ["O", 0.1724, 0.8367, 0.9622], ["O", 0.5021, 0.9989, 0.6701], ["Sc", 0.7105, 0.0709, 0.8142], ["Sc", 0.8003, 0.4836, 0.9366], ["O", 0.156, 0.508, 0.7231], ["O", 0.6784, 0.6997, 0.7798], ["O", 0.334, 0.6744, 0.9606], ["O", 0.5446, 0.0767, 0.8392], ["Sc", 0.8351, 0.9935, 0.6978], ["O", 0.1552, 0.3114, 0.6707], ["O", 0.3803, 0.0959, 0.9005], ["O", 0.5118, 0.6783, 0.7233], ["O", 0.6959, 0.4576, 0.8194], ["O", 0.9995, 0.5333, 0.8099], ["Sc", 0.367, 0.2335, 0.7717], ["Sc", 0.3537, 0.4898, 0.8636], ["Sc", 0.1735, 0.1732, 0.6988], ["O", 0.641, 0.3267, 0.9561], ["O", 0.0097, 0.6832, 0.718], ["O", 0.6668, 0.8301, 0.6701], ["Sc", 0.5533, 0.0977, 0.7593], ["Sc", 0.3402, 0.0039, 0.7018], ["O", 0.349, 0.0424, 0.7557], ["Sc", 0.0164, 0.3402, 0.6965], ["O", 0.0621, 0.001, 0.8965]]}, "definitions": "The barrier for holes is the channel's valence edge less the insulator's, and that for electrons is the insulator's conduction edge less the channel's. By our own rule, the glass's valence edge passes over one filled level for every 20 anions, which in oxides usually puts it 0.2 to 0.7 eV under the highest, and with nitrogen can put it further. Its conduction edge passes over up to as many empty levels that are spread over fewer than ten atoms.", "run_times": ["r²SCAN and HSE06 on the channel's crystal (4 atoms): 11 s on 16 vCPUs (Intel Xeon).", "melt, quench and vibrations of the glass with PET-MAD, 6 runs (105 atoms): 1,965 to 2,564 s each on 4 vCPUs (AMD EPYC).", "r²SCAN relaxation of the glass in the DFT code, 6 runs (105 atoms): 115 to 315 s each on 16 vCPUs (AMD EPYC).", "levels of the glass in the DFT code, once with HSE06 and twice with dielectric-dependent PBE0, 6 runs (105 atoms): 266 to 938 s each on 16 vCPUs (AMD EPYC, Intel Xeon).", "melt and quench of the insulator on the channel with PET-MAD, 10 runs (287 atoms): 831 to 2,193 s each on 16 vCPUs (AMD EPYC, Intel Xeon).", "r²SCAN relaxation of the stack in the DFT code, 10 runs (377 atoms): 356 to 1,057 s each on 16 vCPUs (AMD EPYC, Intel Xeon)."]}